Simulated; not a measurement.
{"formula": "TeO2", "space_group": "P4_12_12", "property": "point defect", "of": {"defect": "Sn on Te's site"}, "method": {"name": "HSE06 supercell at one k-point, with the atoms relaxed from where r²SCAN left them after a search in PBEsol, and corrected for its size, with r²SCAN's changes of energy in a larger supercell of 96 atoms", "program": "VASP 6.6.1, with our DFT code for the band gap and the permittivities, and pydefect 0.10.1 for the correction", "known_error": "This sort of defect wasn't checked systematically, but donors' levels deeper than 0.1 eV were 0.3 eV from measured ones on average, and anion vacancies' 0.5 eV; those tests had no larger supercell and no relaxation in the hybrid."}, "notes": ["Charges from 0 to −2 were calculated, in a supercell of 48 atoms whose images lie 9.7 Å apart. There, at one mean-value k-point, away from Γ, VASP relaxed eleven defect structures with PBEsol, and then, with r²SCAN, the best at each charge that the defect held. A relaxation stops, often at its first step in the second functional, once it is predicted to gain under 4 meV more in the first or 8 meV in the second, and that gain is counted. One that runs out of steps may have up to 50 meV left. The size correction (after Kumagai and Oba) uses a static permittivity of 20 to 24 by axis.", "Only the nearest neighbours are listed, so longer bonds may be left out.", "The remaining notes are on the crystal's structure and ground state.", "The gap in r²SCAN is typically 20 to 30% too narrow, by our tests."], "caution": "Some of these results are doubtful; see the notes after them.", "structure": {"cell": {"a": 4.845, "c": 7.704}, "sites": [["Te", "4a", 0.0299, 0.0299, 0], ["O", "8b", 0.1389, 0.262, 0.184]], "relaxed_in": "r²SCAN", "starting_structure": "a calculated one from the Materials Project"}, "values": {"host_band_gap_eV": 4.16, "stable_charges": [0, -1, -2], "further_charges_may_be_stable": true, "transition_levels": [{"charges": "0/-1", "above_valence_band_eV": 2.38, "below_conduction_band_eV": 1.78}, {"charges": "-1/-2", "above_valence_band_eV": 2.41, "below_conduction_band_eV": 1.75}], "capture_of_a_carrier": {"charge_before": -1, "captures": "hole", "zero_phonon_line_eV": 2.38, "relaxation_energy_eV": 1.24, "mean_phonon_energy_meV": 50, "huang_rhys_factor": 24.8, "classical_barrier_to_nonradiative_capture_eV": 0.26, "emission_peak_if_radiative_eV": 1.14, "emission_width_at_300_K_eV": 0.68}}, "ground_state": {"method": "r²SCAN", "program": "our DFT code", "energy_above_hull_meV_per_atom": 0, "magnetic_order": "none"}, "notes_on_the_results": {"notes": ["VASP then relaxed the perfect cell and three of the defect's structures in HSE06, on the same lattice. The perfect cell's atoms moved by up to 0.03 Å, which gained 0.10 eV, and the defect's structures were given the same moves beforehand. The valence-band top is the perfect cell's highest level, moved by r²SCAN's step from its k-point to the true top, and the gap of 4.2 eV is HSE06's by our DFT code. These values leave out spin–orbit coupling, which narrows the ground state's gap by 0.09 eV.", "With r²SCAN, VASP also relaxed the states that are stable or nearly so in a larger supercell, of 96 atoms whose images lie 12.4 Å apart, and corrected them likewise. That changed their energies by −0.08 eV at 0, +0.01 eV at −1 and +0.05 eV at −2. HSE06 wasn't run in that cell, and its energies at those charges are given the same changes.", "As the Fermi level rises through the gap, the defect's charge goes from 0 to −1, then −2. (0/−1) lies 2.38 eV above the valence-band top and 1.78 eV below the conduction-band bottom. (−1/−2) lies 2.41 eV above the valence-band top and 1.75 eV below the conduction-band bottom. No positive state was found to be stable in the gap.", "Counting from the valence-band top, the study from r²SCAN's energies, in the same gap, has (0/−1) at 2.31 eV; (−1/−2) at 2.37 eV.", "At a charge of −2, it has 4 O at 2.14 to 2.32 Å, where Te had 4 O at 1.88 to 2.11 Å. At a charge of −1, with one unpaired electron and 53% of the atoms' spin on one Sn, it has 4 O at 2.01 to 2.15 Å, where Te had 4 O at 1.88 to 2.11 Å. At a charge of 0, it has 5 O at 1.93 to 2.27 Å, where Te had 4 O at 1.88 to 2.11 Å, and lies 0.3 Å off the site.", "The defect's own relaxation in HSE06 gained 0.05 eV at 0, 0.01 eV at −1 and 0.02 eV at −2.", "At a charge of −1 the defect can capture a hole from the valence-band top, which frees 2.38 eV. The atoms then move, by 6.1 amu^½ Å in mass-weighted distance, and give 1.24 eV to phonons, so the emission peaks at 1.14 eV. Of that relaxation, 0.32 eV is the correction for the cell's size, mostly for the ions' polarisation beyond it. The motion and its forces are only those within the cell. By the forces that set off that motion, the phonons' mean energy is 50 meV, and so the Huang–Rhys factor is 25. That makes the band 0.58 eV wide at half its height in the cold, and 0.68 eV at 300 K. The two states' parabolas cross 0.26 eV up, which is the classical barrier to capture without light. Any error in HSE06's gap passes into these energies. Stiff modes rule the phonons' mean energy, so the Huang–Rhys factor is a lower bound. In our one test, HSE06 put the emission of C in GaN 0.6 eV too low.", "No run was made at a positive charge, since the search stops where PBEsol shows no level of the defect's own for more holes, so such a state isn't ruled out.", "The charge −1 is stable by only 0.02 eV, which is within this method's error, so it may not be stable at all. HSE06 often makes so wide a gap too narrow, by a few tenths of an eV or, in the widest, by over 2 eV, so levels may lie further from one edge or both than is given, and one just inside the true gap may be missed.", "Another form of this crystal is 1 meV per atom lower, so this one may be unstable to a distortion that this supercell can't hold.", "The remaining notes are on the crystal's structure and ground state.", "The crystal's relaxation began in space group P2_12_12_1 with 12 atoms in the primitive cell, and ended within 0.03 Å of the higher symmetry of space group P4_12_12."]}, "run_times": {"this_property": ["Our DFT code, r²SCAN single point, 2 runs (12 atoms): 14 s (75 k-points) and 18 s (216 k-points) on 4 vCPUs (AMD EPYC).", "Our DFT code, HSE06 single point with band energies (12 atoms, 32 k-points, bands at 3 k-points): 34 s on 16 vCPUs (AMD EPYC).", "Our DFT code, r²SCAN single point with band energies (12 atoms, 96 k-points, bands at 4 k-points): 7 s on 4 vCPUs (AMD EPYC).", "Our DFT code, r²SCAN DFPT Γ-point phonons, permittivity and Born charges with their ground state (12 atoms, 75 k-points, further k-points of its own for the field's response): 28 s on 16 vCPUs (AMD EPYC).", "pydefect, finite-size charge corrections, 11 runs: 2 to 3 s each on 4 vCPUs (AMD EPYC), summing to 28 s.", "Its runs, timed or not, include those on the perfect crystal, and the semilocal search for the defect's structures."]}}